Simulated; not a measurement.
{"formula": "Rh2Ge3Se3", "space_group": "R-3", "property": "point defect", "of": {"defect": "Rh vacancy", "site": ["Rh", "18f", 0.0011, 0.4973, 0.2491]}, "method": {"name": "r²SCAN supercell at one k-point, searched from several starting structures in PBEsol, corrected for its size, and set against HSE06's band edges", "program": "VASP 6.6.1, with our DFT code for the band edges and the permittivity, and pydefect 0.10.1 for the correction"}, "notes": ["This method can miss carriers that trap themselves on low-spin Co in its oxides, so it may miss one on Rh here, and a shallow level may in truth be deep."], "caution": "Some of these results are doubtful; see the notes after them.", "structure": {"cell": {"a": 12.125, "c": 14.93}, "sites": [["Rh", "6c", 0, 0, 0.2469], ["Rh", "18f", 0.0011, 0.4973, 0.2491], ["Ge", "18f", 0.0106, 0.174, 0.8391], ["Ge", "18f", 0.0587, 0.6036, 0.106], ["Se", "18f", 0.0242, 0.1866, 0.3338], ["Se", "18f", 0.0509, 0.597, 0.5966]], "relaxed_in": "r²SCAN", "starting_structure": "a calculated one from the Materials Project"}, "values": {"host_band_gap_eV": 0.97, "stable_charges": [0, -1, -2, -3], "transition_levels": [{"charges": "0/-1", "above_valence_band_eV": 0.01, "below_conduction_band_eV": 0.96, "kind": "shallow acceptor"}, {"charges": "-1/-2", "above_valence_band_eV": 0.47, "below_conduction_band_eV": 0.5}, {"charges": "-2/-3", "above_valence_band_eV": 0.58, "below_conduction_band_eV": 0.39}], "formation_energy_with_fermi_level_at_valence_band_top_eV": {"0": 2.51, "-1": 2.52, "-2": 2.98, "-3": 3.56}, "formation_energy_with_fermi_level_in_mid_gap_eV": 2.01, "growth_for_these_energies": {"favours_the_defect": "most", "chemical_potentials_from_elements_at_0_K_eV": {"Rh": -1.49}, "in_equilibrium_with": ["elemental Ge", "solid GeSe₂ from the Materials Project"]}, "opposite_growth": {"chemical_potentials_from_elements_at_0_K_eV": {"Rh": -0.81}, "in_equilibrium_with": ["solid RhGeSe (structure by analogy)"], "adds_to_formation_energy_eV": 0.69}, "unpaired_electrons": {"-1": 0, "-2": 1, "-3": 0}, "capture_of_a_carrier": {"charge_before": -1, "captures": "electron", "zero_phonon_line_eV": 0.5, "relaxation_energy_eV": 0.12, "mean_phonon_energy_meV": 18, "huang_rhys_factor": 6.8, "classical_barrier_to_nonradiative_capture_eV": 0.3, "emission_peak_if_radiative_eV": 0.38, "emission_width_at_300_K_eV": 0.19}}, "ground_state": {"method": "r²SCAN", "program": "our DFT code", "energy_above_hull_meV_per_atom": 0, "magnetic_order": "none"}, "notes_on_the_results": {"notes": ["Charges from +3 to −3 were calculated, in a supercell of 64 atoms whose images lie 12.1 Å apart. There, at one mean-value k-point, away from Γ, VASP relaxed 22 defect structures with PBEsol, and then, with r²SCAN, the best at each charge that the defect held. A relaxation stops, often at its first step in the second functional, once it is predicted to gain under 4 meV more in the first or 8 meV in the second, and that gain is counted. One that runs out of steps may have up to 50 meV left. The size correction (after Kumagai and Oba) uses a static permittivity of 22. Of two sites it is on the one that is lowest at a charge of +1, by 0.31 eV in PBEsol. Its other charges were started only there, and on another site its levels may differ.", "Aligned by the mean electrostatic potential, HSE06's valence-band top lies 0.12 eV below r²SCAN's, and its conduction-band bottom 0.21 eV above r²SCAN's, whose gap is 0.65 eV with the supercell's settings. Unless it is said below, a deep level stays put while those edges move, so its depth changes by that edge's shift.", "The level (0/−1) is shallow: no deeper state of its hole was found by a search that began in PBEsol, and a hydrogen-like model with a calculated band mass of 0.22 free-electron masses binds it by under 0.01 eV.", "At a charge of −1, its 3 nearest Ge (at first 2.40 Å away) move about 0.05 Å inwards, and its 3 nearest Se (at first 2.51 to 2.55 Å away) move by under 0.05 Å on average. At a charge of −2, with one unpaired electron and 51% of the atoms' spin on two Rh and two Ge, its 3 nearest Ge (at first 2.40 Å away) move about 0.1 Å inwards, and its 3 nearest Se (at first 2.51 to 2.55 Å away) move by under 0.05 Å on average. At a charge of −3, its 3 nearest Ge (at first 2.40 Å away) move about 0.15 Å inwards, and its 3 nearest Se (at first 2.51 to 2.55 Å away) move by under 0.05 Å on average.", "At a charge of −1 the defect can capture an electron from the conduction-band bottom, which frees 0.50 eV. The atoms then move, by 2.6 amu^½ Å in mass-weighted distance, and give 0.12 eV to phonons, so the emission peaks at 0.38 eV. Of that relaxation, 0.03 eV is the correction for the cell's size, mostly for the ions' polarisation beyond it. The motion and its forces are only those within the cell. By the forces that set off that motion, the phonons' mean energy is 18 meV, and so the Huang–Rhys factor is 6.8. That makes the band 0.11 eV wide at half its height in the cold, and 0.19 eV at 300 K. The two states' parabolas cross 0.30 eV up, which is the classical barrier to capture without light. Any error in HSE06's gap passes into these energies. Stiff modes rule the phonons' mean energy, so the Huang–Rhys factor is a lower bound. In our tests in GaN, this method's emission peaks were 0.15 to 0.9 eV too low.", "With the Fermi level at the valence-band top, the formation energy is 2.80 eV at a charge of +1. By these runs that charge is never stable, and in a larger cell the defect may not keep it.", "The charge −2 is stable by only 0.05 eV, which is within this method's error, so it may not be stable at all.", "The remaining notes are on the crystal's structure and ground state.", "At its size, the gap in r²SCAN is typically 20 to 40% too narrow, by our tests, and can be under half the real one."], "on_the_method": {"known_error": "This sort of defect wasn't checked systematically, but donors' levels deeper than 0.1 eV were 0.4 eV from measured ones on average, and anion vacancies' 0.6 eV; formation energies were 0.5 eV off for Schottky and Frenkel pairs, nearly all in halides, and a like calculation of neutral oxygen vacancies was 0.8 eV off."}}, "run_times": {"this_property": ["Our DFT code, r²SCAN single point (32 atoms, 3×3×3 k-mesh): 26 s on 4 vCPUs (AMD EPYC).", "Our DFT code, HSE06 single point with band energies (32 atoms, 32 k-points, bands at 1 k-point): 5.1 min on 32 vCPUs (AMD EPYC).", "Our DFT code, HSE06 single point (32 atoms, 32 k-points): 3.8 min on 32 vCPUs (AMD EPYC).", "Our DFT code, r²SCAN single point with band energies (32 atoms, 32 k-points, bands at 4 k-points): 14 s on 16 vCPUs (AMD EPYC).", "Our DFT code, r²SCAN DFPT Γ-point phonons, permittivity and Born charges with their ground state (32 atoms, 54 k-points, further k-points of its own for the field's response): 10 min on 16 vCPUs (AMD EPYC).", "pydefect, finite-size charge corrections, 26 runs: 2 to 4 s each on 4 vCPUs (AMD EPYC), summing to 59 s.", "Its runs, timed or not, include those on the perfect crystal, and any on an element, but not those behind its hull of competing phases."]}}